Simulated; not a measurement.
{"step": "CHNH2* → NH2* + CH*", "face": "Al₃Ta(110)", "about": "Part of a network of reactions for the thermal atomic layer deposition of Al3Ta on itself. The slab was cut from the crystal at rev-vdW-DF2's lattice (a = 3.846, c = 8.550 Å), and is 8.1 Å thick, with its lowest 57% of atoms held and Al outermost. In rev-vdW-DF2 it had the lowest surface energy of 23 endings of 9 low-index faces that aren't polar, each in its smallest cell, at chemical potentials midway between those of the film's equilibria with its two neighbouring solids. In rev-vdW-DF2's tests of this slab with Cl, CO and an adatom, a finer k-mesh than the energies' moved an energy of adsorption by up to 0.01 eV (0.7%), a wider cell (where the site was the same) by 0.01 eV (0.6%), and more held layers by 0.04 eV (2.3%), where the percentages are of those energies' mean size.", "method": "Plane-wave PAW DFT in our DFT code. rev-vdW-DF2 made the structures and vibrations, from starts that learned potentials proposed, and r²SCAN+rVV10, optB88-vdW and RPBE are single points on those structures. optB88-vdW is close kin to rev-vdW-DF2, so their agreement shows little, and RPBE has no dispersion, so it binds large fragments too weakly. A star marks what is adsorbed. Each fragment is alone in its cell on a clean face, where a film that grows is crowded and rough. Energies are electronic, with no zero-point energy unless they say so. The slab is Al66Ta18, with its lowest 48 atoms held, in a cell of 1.40 nm² by 25 Å, with a dipole correction. Its k-mesh is 2×2 shifted for structures and 3×3 for energies, which are extrapolated from a Gaussian smearing of 0.2 eV. Each energy had a search for lower electronic states. rev-vdW-DF2's also tested for a magnet, and the other methods have spin only where it found one. Wavenumbers are with the slab held still, so by the reduced mass the stretch of a bond to one of its atoms is too low, by up to about half where that atom is much the lighter. Reactants and products are each at their lowest found, and apart, from runs that aren't among those timed here. Atoms count as bonded within 1.22 times the sum of their covalent radii plus 0.1 Å, and hollows of different stacking aren't told apart.", "search": "The learned potential PET-MAD began 18 scans and 40 guesses with the bonds half made, and refined the lowest, which it also tried at 24 other places. Another learned potential climbed from 32 copies of the lowest tops. DFT tried 1 of the lowest paths, and a lower one may exist. Moves between sites and conformers are taken to be faster than the step. One calculator jumped between all these structures, which is the likely cause of any warning on its trajectory's energy.", "known_errors": ["Against 15 barriers of small molecules on Ru, Rh, Ir and NiAl, derived from measurements (three are those of functionals that match molecular beams, one of them RPBE), the mean absolute error was 0.41 eV (46% of the mean size) in rev-vdW-DF2, 0.50 (55%) in r²SCAN+rVV10, 0.35 (39%) in optB88-vdW and 0.16 (18%) in RPBE. On average rev-vdW-DF2 put the 7 from the gas 0.56 eV (77%) too low, the 5 splittings on the surface 0.29 eV (31%) too low and the 3 recombinations 0.28 eV (22%) too high. In rev-vdW-DF2, 29 differences between them of over 0.2 eV (0.87 on average) were 58% off, and 86% had the right sign. So rev-vdW-DF2 missed our pass mark (0.2 eV and 25%, with differences under 50% off and 85% right in sign). RPBE met it. Trends between faces are barely tested. No measured case had a halogen, a precursor or a large ligand, or was on Mo or a silicide.", "A random 162 steps were searched again on PET-MAD alone, about three times as hard and from another seed. In rev-vdW-DF2 its top was over 0.1 eV lower (about 14% of a typical barrier) in 24, and that much higher in 11. Only 10 of the lower ones were converged saddles that lead to the products, and those were at most 0.5 eV lower.", "As a test of the program alone, VASP made r²SCAN+rVV10 single points on the same structures for 1099 steps of smaller fragments without spin. Its barriers differed from our DFT code's by a mean 0.004 eV (0.6% of their mean size), and by at most 0.03."], "outcome": "The top is a saddle that was converged on DFT's forces, with a negative curvature along its mode. DFT relaxations from its two sides gave the structures before and after it. Those could stop at 0.05 eV/Å, so either may be a shelf and no true minimum.", "top_above_the_reactants_eV": {"rev-vdW-DF2": 0.68, "r²SCAN+rVV10": 0.73, "optB88-vdW": 0.63, "RPBE": 0.65, "range": "0.10 eV, 15% of their mean size (0.10 eV without RPBE)"}, "reaction_energy_eV": {"rev-vdW-DF2": -1.07, "r²SCAN+rVV10": -1.11, "optB88-vdW": -1.17, "RPBE": -1.11, "range": "0.10 eV, 9% of their mean size (0.10 eV without RPBE)", "signs": "agree"}, "rates": {"about": "By transition-state theory, at kT/h over the highest in free energy of the top and the two sides, with no tunnelling, diffusion or count of equivalent paths. Where two fragments meet, a constant is per site, and is to be multiplied by both coverages. The adsorbate's atoms vibrate harmonically on a rigid slab, with imaginary modes and those under 50 cm⁻¹ raised to that, which understates the entropy of what is loosely bound.", "°C": [200, 300, 400], "forward": {"rev-vdW-DF2_zero_point_change_to_the_top_eV": -0.11, "rev-vdW-DF2_prefactor_over_the_top_at_300_°C_per_s": "2.3e+13", "log10_rate_constant_per_s": {"rev-vdW-DF2": [7.2, 8.4, 9.2], "r²SCAN+rVV10": [6.7, 8.0, 8.9], "optB88-vdW": [7.8, 8.9, 9.6], "RPBE": [7.5, 8.6, 9.4], "range": [1.1, 0.9, 0.7], "range_without_RPBE": [1.1, 0.9, 0.7]}}, "backward": {"rev-vdW-DF2_zero_point_change_to_the_top_eV": -0.03, "rev-vdW-DF2_prefactor_over_the_top_at_300_°C_per_s": "1.5e+13", "log10_rate_constant_per_s": {"rev-vdW-DF2": [-5.3, -2.0, 0.3], "r²SCAN+rVV10": [-6.1, -2.7, -0.3], "optB88-vdW": [-5.7, -2.3, 0.0], "RPBE": [-5.3, -2.0, 0.3], "range": [0.8, 0.7, 0.6], "range_without_RPBE": [0.8, 0.7, 0.6]}}}, "in_rev-vdW-DF2": {"apart": {"CHNH2*": "C to 2 Al and 1 Ta; N to 1 Al", "CH*": "C to 2 Al and 1 Ta", "NH2*": "N to 2 Al"}, "along_the_path": {"before": {"eV_against_the_top_on_the_structures_mesh": -0.68, "parting_C1–N3_Å": 1.51, "bonded": "C to 2 Al and 1 Ta; N to 1 Al"}, "top": {"eV_against_the_top_on_the_structures_mesh": 0.0, "parting_C1–N3_Å": 2.14, "bonded": "C to 2 Al and 1 Ta; N to 1 Al"}, "after": {"eV_against_the_top_on_the_structures_mesh": -1.68, "parting_C1–N3_Å": 3.23, "bonded": "C to 2 Al and 1 Ta; N to 2 Al"}}, "at_the_top": {"bonds_to_the_slab_Å": {"C1–Al(s)": [1.94, 2.28], "C1–Ta(s)": [2.19], "N3–Al(s)": [1.86]}, "own_bonds_Å": {"C1–H2": 1.09, "N3–H4": 1.02, "N3–H5": 1.02}, "bader_charge_e": -1.84, "bader_charges_e": {"C1": -1.33, "H2": 0.04, "N3": -1.27, "H4": 0.36, "H5": 0.36}, "work_function_eV": {"clean": 4.01, "with_it": 3.72}, "d_band_centre_of_the_bonded_atoms_when_clean_eV": 0.47, "largest_move_of_a_slab_atom_Å": 0.3, "wavenumbers_cm-1": "325i 103 194 402 456 488 559 587 627 685 915 1494 3066 3397 3500", "structure_Å": "C1 0.00 0.00 0.78; H2 0.32 0.53 1.68; N3 -1.64 -0.73 1.95; H4 -1.27 -1.29 2.71; H5 -2.00 0.16 2.30; Ta(s) -0.39 0.93 -1.17; Al(s) 1.14 -1.42 0.11; Al(s) -1.82 -1.24 0.16"}}, "run_times": ["a search for a fragment's poses with the learned potential PET-MAD (89 atoms): 221 s on 16 vCPUs (Intel Xeon).", "a search for a step's saddles with the learned potential PET-MAD (89 atoms): 625 s on 16 vCPUs (AMD EPYC).", "rev-vdW-DF2 search for a saddle and its ends in our DFT code, with the learned potential PET-MAD choosing the steps (89 atoms): 485 s on 16 vCPUs (AMD EPYC).", "rev-vdW-DF2 relaxation of a slab in our DFT code (84 atoms): 35 s on 16 vCPUs (AMD EPYC).", "rev-vdW-DF2 single point on a slab in our DFT code, with a search for lower electronic states, 3 runs (84 to 89 atoms): 18 to 483 s each on 16 vCPUs (AMD EPYC, Intel Xeon).", "r²SCAN+rVV10 single point on a slab in our DFT code, with a search for lower electronic states, 2 runs (84 to 89 atoms): 126 to 394 s each on 16 vCPUs (AMD EPYC, Intel Xeon).", "optB88-vdW single point on a slab in our DFT code, with a search for lower electronic states, 2 runs (84 to 89 atoms): 29 to 55 s each on 16 vCPUs (AMD EPYC).", "RPBE single point on a slab in our DFT code, with a search for lower electronic states, 2 runs (84 to 89 atoms): 28 to 65 s each on 16 vCPUs (AMD EPYC, Intel Xeon).", "searches for saddles and their ends with a learned potential, and not DFT (89 atoms): 7 s on one shared H100.", "rev-vdW-DF2 force constants of an adsorbate by finite differences in our DFT code (89 atoms): 1,506 s on 16 vCPUs (Intel Xeon)."]}